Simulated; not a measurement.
{"material": "amorphous Ge₂₃Sb₂₃Ga₁₃Se₄₁", "nominal_atomic_percent": {"Ga": 13.0, "Ge": 23.0, "Sb": 23.0, "Se": 41.0}, "how_its_cells_were_made": "A learned potential (a NEP) cooled 6 melts of about 100 atoms (starting temperature 1200 K) at 0.7 K/ps, under 0.3 GPa, and another, PET-MAD, annealed them. VASP, in r²SCAN+rVV10 without spin, then relaxed each glass's atoms and volume at 0 K. The melts were cooled under a load, which was chosen to bring six trial glasses near their measured densities. So fast a quench leaves more disorder than a real glass has, and the composition may really crystallise or unmix.", "cell": "Number 6 of 6. One cell's values scatter about the glass's.", "atoms_in_the_cell": {"Ga": 13, "Ge": 23, "Sb": 23, "Se": 41}, "structure": {"method": "A learned potential's quench, last relaxed in r²SCAN+rVV10 by our DFT code.", "cubic_cell_side_angstrom": 14.068, "positions_angstrom": {"Ga": [[10.68, 10.7, 0.41], [9.76, 11.3, 6.35], [13.99, 6.7, 6.94], [1.85, 2.56, 13.25], [11.82, 5.56, 0.59], [13.18, 5.82, 10.79], [12.71, 3.5, 8.71], [6.74, 11.15, 14.02], [6.75, 0.59, 13.33], [7.61, 2.32, 2.89], [2.24, 13.84, 6.13], [0.62, 4.03, 2.12], [8.29, 6.14, 2.72]], "Ge": [[3.25, 8.57, 5.74], [5.24, 6.99, 9.86], [7.83, 0.6, 6.26], [4.22, 10.5, 11.52], [5.88, 6.23, 12.23], [7.07, 8.46, 6.8], [13.0, 11.54, 3.22], [1.78, 0.28, 9.39], [5.36, 13.44, 8.77], [1.31, 11.25, 4.3], [9.07, 4.18, 6.33], [3.28, 10.26, 13.89], [3.88, 3.57, 2.64], [10.91, 8.41, 8.03], [1.73, 0.76, 2.25], [2.63, 4.94, 13.1], [8.83, 8.2, 13.57], [8.55, 4.02, 13.59], [0.94, 1.8, 11.1], [10.46, 5.77, 7.81], [3.64, 0.96, 7.84], [13.78, 13.88, 8.1], [5.38, 12.64, 11.08]], "Sb": [[13.07, 11.29, 8.05], [11.08, 9.14, 12.23], [6.45, 4.17, 6.59], [6.2, 11.0, 7.69], [7.11, 3.24, 9.23], [0.33, 7.48, 3.56], [10.61, 13.34, 0.47], [12.98, 13.87, 1.95], [4.56, 7.82, 0.03], [12.43, 1.34, 11.55], [0.59, 13.11, 13.81], [10.22, 1.74, 5.96], [7.76, 0.49, 8.9], [10.23, 2.02, 3.16], [12.41, 12.58, 12.03], [2.02, 11.2, 6.91], [5.91, 1.88, 4.95], [10.39, 12.03, 8.82], [9.28, 13.35, 2.99], [0.02, 10.7, 10.67], [5.53, 7.06, 5.08], [9.32, 9.68, 9.99], [4.31, 3.09, 9.81]], "Se": [[0.03, 0.77, 5.97], [8.39, 10.33, 1.41], [7.4, 7.04, 8.71], [2.89, 13.19, 3.82], [12.78, 5.19, 2.86], [13.89, 2.6, 0.4], [13.48, 6.4, 13.1], [2.6, 9.36, 3.45], [8.31, 5.83, 12.04], [4.61, 0.54, 12.12], [9.78, 5.49, 4.44], [13.02, 8.43, 5.54], [2.73, 7.19, 12.29], [11.35, 12.46, 4.87], [3.76, 5.47, 8.76], [4.92, 4.06, 12.47], [1.72, 6.11, 5.37], [10.79, 3.54, 13.99], [0.71, 3.92, 9.88], [2.15, 12.29, 10.6], [11.89, 1.22, 8.96], [7.61, 12.59, 12.2], [9.38, 8.86, 6.03], [0.97, 10.59, 0.29], [7.63, 12.26, 5.61], [7.06, 4.36, 1.45], [4.11, 9.17, 9.43], [12.5, 4.73, 6.65], [6.2, 9.3, 12.49], [6.79, 0.32, 1.63], [4.48, 11.02, 5.77], [8.2, 2.12, 12.25], [0.03, 7.41, 9.24], [12.03, 9.65, 2.24], [6.66, 7.9, 2.93], [11.04, 4.72, 10.07], [2.57, 5.47, 1.48], [3.63, 1.88, 0.79], [4.63, 11.96, 0.79], [10.1, 7.13, 1.35], [1.77, 2.74, 3.83]]}}, "density": {"method": "The volume that VASP's r²SCAN+rVV10 gave after the learned potential's quench.", "known_error": "It was about 4% under the measured density in 32 chalcogenide glasses and films.", "g_per_cm3": 5.14}, "thermal_conductivity": {"method": "Calculated by the harmonic theory of Allen and Feldman, in r²SCAN+rVV10 without spin, by our plane-wave PAW DFT code. That relaxed the cell's atoms again at its volume, to 0.003 eV/Å, and found its force constants by perturbation theory, at 420 eV and Γ. They were interpolated to 4×4×4 wavevectors. The long-ranged forces of the Born charges are left out in this cell, where the filled and empty levels at that k-point, which may be a defect's, lie within 0.5 eV, and the levels there are smeared by 0.05 eV. A mode's diffusivity sums its couplings to the others by the heat flux, and we gave that sum's delta function a Gaussian's standard deviation of 0.42 meV, which is four spacings of the lower half of the modes. The modes have Bose–Einstein statistics, and the structure is frozen at every temperature. Anharmonicity, the long free paths of sound waves, any electrons' heat and a film's interfaces are left out.", "known_error": "It usually reads low, and it failed its check on changes. For about 35 chalcogenide glasses and films at room temperature, it gave a median of about 0.75 of the measured value, and 0.6 to 1.15 for eight in ten. Most bulk selenides read about 0.7, as did Ge₂Sb₂Te₅, the best-measured film, while one laboratory's films and two Te-rich glasses mostly read high. It followed the changes among bulk Ge–Ga–Se glasses, but among like tellurides it did worse than assuming none. Other temperatures are unchecked, and many such glasses soften or crystallise below 600 K.", "at_300_k_w_per_m_k": 0.179, "along_x_y_and_z_at_300_k_w_per_m_k": [0.167, 0.191, 0.178], "by_temperature_w_per_m_k": {"100 K": 0.161, "150 K": 0.171, "200 K": 0.175, "250 K": 0.177, "300 K": 0.179, "400 K": 0.18, "500 K": 0.18, "600 K": 0.181}}, "run_times": ["r²SCAN+rVV10 relaxation, perturbation theory and Allen–Feldman sums in our DFT code (100 atoms): 3,467 s on 16 vCPUs (AMD EPYC)."]}